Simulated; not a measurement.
{"formula": "Mg12AuIn3", "space_group": "P4/mmm", "property": "electric field gradients and quadrupole couplings", "method": {"name": "r²SCAN", "program": "dft", "known_error": "In our tests on 74 crystals, 83 quadrupole couplings of various elements lay typically 10% from the measured ones, and within 25% four times in five, though small ones can be far off."}, "notes": ["Spin–orbit coupling is left out, which can move the gradients at and beside Au and In. In our tests it moved some heavy elements' by next to nothing, and Bi's in Bi₂Se₃ by over half."], "caution": "Some of these results are doubtful; see the notes after them.", "structure": {"cell": {"a": 4.415, "c": 17.516}, "sites": [["Mg", "1a", 0, 0, 0], ["Mg", "1b", 0, 0, 0.5], ["Mg", "2g", 0, 0, 0.242], ["Mg", "4i", 0, 0.5, 0.1135], ["Mg", "4i", 0, 0.5, 0.3713], ["Au", "1c", 0.5, 0.5, 0], ["In", "1d", 0.5, 0.5, 0.5], ["In", "2h", 0.5, 0.5, 0.2428]], "relaxed_in": "r²SCAN", "starting_structure": "a calculated one from the Alexandria database"}, "values": {"sites": null}, "ground_state": {"method": "r²SCAN", "program": "dft", "energy_above_hull_meV_per_atom": 28, "magnetic_order": "none"}, "notes_on_the_results": {"notes": ["The gradients are for atoms at rest. Vzz is the tensor's principal value of largest size, in 10²¹ V/m², and η its asymmetry. C_Q is the size of eQVzz/h, for ¹⁹⁷Au, which has spin 3/2 and Q = +547 mb (Stone, IAEA, INDC(NDS)-0833, 2021). A site's number counts its element's sites in the structure's order. None is given as a value, since a gradient at Au didn't settle.", "The gradient at Au didn't settle, since its Vzz of about +1.41 changes by 1.18 on a coarser mesh of k-points.", "Vzz at other sites: Mg1 −0.31, Mg2 −0.07, Mg3 −0.21, Mg4 +0.11, Mg5 −0.24, In1 −0.11, In2 +1.27. Vzz at Mg2, Mg4 and In1 is unsure, since it changes much with the k-points.", "At another element's site that isn't called unsure, a coarser mesh of k-points may change the gradient by up to a quarter, or by 0.04 × 10²¹ V/m² where it is small."]}, "run_times": {"this_property": ["r²SCAN single point with electric field gradients (16 atoms, 600 k-points, 800 eV cutoff): 33 s on 16 vCPUs (AMD EPYC).", "r²SCAN single point with electric field gradients (16 atoms, 256 k-points, 800 eV cutoff): 88 s on 4 vCPUs (AMD EPYC).", "Together these used 15 vCPU-minutes."]}}